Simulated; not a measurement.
{"formula": "Na6WO6", "space_group": "R-3", "property": "Bader charges", "method": {"name": "r²SCAN, with Bader's analysis of the density", "program": "our DFT code", "known_error": "In our tests on over 100 crystals, our DFT code's and VASP's mean charges of an element differed by 0.01 e in the median, and by about 0.3 e at most, in perchlorates, where our DFT code's match a calculation with all the electrons."}, "notes": ["A Bader charge is not an oxidation state: in a salt it's usually smaller, and in an alloy it also counts how the atoms share the space.", "Our own script averages the atoms' charges, and gives any maximum of the density on a bond between two like atoms of a non-metal or metalloid to those atoms.", "The values leave out spin–orbit coupling.", "The remaining notes are on the crystal's structure and ground state.", "In a wide-gap oxide of Ti, V, Nb, Ta, Mo or W, the gap in r²SCAN is typically 0 to 15% below the measured edge of absorption, by our tests."], "structure": {"cell": {"a": 8.847, "c": 7.362}, "sites": [["Na", "18f", 0.046, 0.2613, 0.6696], ["W", "3a", 0, 0, 0], ["O", "18f", 0.045, 0.1975, 0.154]], "relaxed_in": "r²SCAN", "starting_structure": "a calculated one, made by putting other elements into a structure from the Materials Project or the Crystallography Open Database and relaxing it with the learned potential PET-OMat"}, "values": {"mean_charges_e": {"Na": 0.86, "W": 3.1, "O": -1.38}, "mean_basin_volumes_Å3": {"Na": 8.7, "W": 8.8, "O": 17.1}}, "ground_state": {"method": "r²SCAN", "program": "our DFT code", "energy_above_hull_meV_per_atom": 5, "magnetic_order": "none"}, "run_times": {"this_property": ["Our DFT code, r²SCAN single point with Bader charges (13 atoms, 275 k-points): 21 s on 4 vCPUs (Intel Xeon)."]}}